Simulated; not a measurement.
{"formula": "WSe2", "space_group": "P6_3/mmc", "property": "core-level shift in X-ray photoemission", "of": {"line": "W 4f", "reference": "tungsten, in space group 229"}, "method": {"name": "r²SCAN without spin–orbit coupling, with a core electron taken out of one atom in a supercell of 54 atoms, and the valence electrons relaxed (ΔSCF). Our own script subtracts the reference crystal's result", "program": "VASP 6.6.1, with our DFT code and pydefect 0.10.1 for a charged supercell's images", "known_error": "In our tests on 31 lines of mostly covalent crystals with a gap and no oxygen or halogen, it missed the measured shifts by 0.3 eV on average, usually too high, and by about 0.9 in diamond, AlN and ZnS, while in ionic oxides most shifts were about 1 eV too high."}, "notes": ["The hole leaves the supercell charged. The screening part includes a correction of +0.14 eV for its periodic images, with the electrons' permittivity of 6.3 to 14.4 that our DFT code gives in r²SCAN.", "Counted from the valence band's top, as the known error's measurements of such crystals are too, a shift tells as much of that top as of the atom's charge. Counted from the Fermi level, as most spectra are, the line would lie higher by up to that top's real distance from the conduction band. The top is r²SCAN's, whose error differs between kinds of state, so a small shift between two crystals with unlike tops may be the functional's.", "A positive shift is a higher binding energy than the reference's. The initial-state part is from the level's depth in the ground state, and the screening part is positive where the hole is screened less well than in the reference. Satellites, vibrations and surfaces are left out.", "The level's depth is from the crystal's own cell, and the screening part from two runs of the supercell with the same settings, with the hole and without. There the hole's atom is a species of its own, and the others may have softer PAW files.", "The reference was calculated at its measured structure.", "The remaining notes are on the crystal's structure and ground state.", "The gap in r²SCAN+rVV10 is typically 20 to 30% too narrow, by our tests."], "structure": {"cell": {"a": 3.3, "c": 13.149}, "sites": [["W", "2c", "1/3", "2/3", 0.25], ["Se", "4f", "1/3", "2/3", 0.6233]], "relaxed_in": "r²SCAN+rVV10", "starting_structure": "a measured one from the Crystallography Open Database"}, "values": {"binding_energy_from_the_valence_band_top_eV": 31.86, "binding_energy_shift_eV": 0.46, "initial_state_part_eV": 0.35, "screening_part_eV": 0.11, "counted_from": "the valence band's top", "reference_counted_from": "the Fermi level"}, "ground_state": {"method": "r²SCAN+rVV10", "program": "our DFT code", "energy_above_hull_meV_per_atom": 0, "magnetic_order": "none"}, "run_times": {"this_property": ["Our DFT code, r²SCAN DFPT permittivity and Born charges with their ground state (6 atoms, 363 k-points, 363-point k-mesh for the density and further k-points of its own for the field's response): 12 s on 16 vCPUs (AMD EPYC).", "pydefect, image-charge correction: 1 s on 4 vCPUs (AMD EPYC).", "Its runs, timed or not, include those on its reference."]}}